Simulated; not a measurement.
{"formula": "LiSr3Os2O9", "space_group": "P-3m1", "property": "magnetic ground state among collinear orders", "method": {"name": "r²SCAN", "program": "dft", "known_error": "On oxides and halides that come out as metals without a U in our tests, it told rightly whether a magnet has a net moment or is an antiferromagnet in 25 of 44, and gave moments to 32 of 38 that have no magnetic order. Its competing phases and elements may have used any of our builds. Put on one zero, their energies agreed within 0.13 meV per atom in nine of ten, but about one magnetic run in fifty ended in another state."}, "notes": ["The moments are spins alone, and a site's is that within a sphere whose radius is about 0.4 of its atom's shortest bond. That holds only a third to three quarters of a 4d or 5d ion's spin.", "A label such as O2 counts that element's sites, in the structure's order.", "The values with spin–orbit coupling rest on a further run, with no atom moved and the spins started along c. All the others leave it out.", "Without a U, r²SCAN can turn an insulating oxide or halide with moments into a metal.", "The magnetic orders were compared without spin–orbit coupling, which is strong on Os, and can change which is lowest.", "r²SCAN can give a metal moments that are too large, or that the real one lacks, and can choose the wrong order."], "caution": "Some of these results are doubtful; see the notes after them.", "structure": {"cell": {"a": 5.556, "c": 6.836}, "sites": [["Li", "1a", 0, 0, 0], ["Sr", "1b", 0, 0, 0.5], ["Sr", "2d", "1/3", "2/3", 0.1509], ["Os", "2d", "1/3", "2/3", 0.6705], ["O", "3f", 0.5, 0, 0.5], ["O", "6i", 0.1723, 0.8277, 0.824]], "relaxed_in": "r²SCAN", "starting_structure": "a calculated one from the Alexandria database"}, "values": {"magnetic_order": "antiferromagnetic", "kind_of_order_is_decided_in_this_method": true, "net_moment_μB_per_formula_unit": 0.0, "site_moments_μB": {"Os": [0.87, -0.87], "O2": [0.12, -0.12]}, "with_spin_orbit": {"sizes_of_spin_moments_μB": {"Os": 0.83}}, "without_it_on_the_same_k_points": {"sizes_of_spin_moments_μB": {"Os": 0.87}}, "list_of_orders": [{"order": "the ground state's order (spins opposed in all of the Os–Os pairs at 3.91 Å and none at 5.59 Å)", "energy_meV_per_magnetic_atom": -160}, {"order": "spins opposed in all of the Os–Os pairs at 3.91 Å and all at 5.59 Å", "energy_meV_per_magnetic_atom": -146}, {"order": "spins opposed in 2/3 of the Os–Os pairs at 3.91 Å and 2/3 at 5.59 Å", "energy_meV_per_magnetic_atom": -113}, {"order": "spins opposed in 2/3 of the Os–Os pairs at 3.91 Å and 1/3 at 5.59 Å", "energy_meV_per_magnetic_atom": -107}, {"order": "no moments", "energy_meV_per_magnetic_atom": 0}]}, "ground_state": {"method": "r²SCAN", "program": "dft", "energy_above_hull_meV_per_atom": 0}, "notes_on_the_results": {"notes": ["By their coarse meshes of k-points, the list's energies can be several meV off.", "Spins are opposed in all of the Os–Os pairs at 3.97 Å and in none at 5.53 Å. The spins form (001) layers 2.3 to 4.5 Å apart, two up and two down. The pairs that O bridges at over 140° are Os–O–Os at 3.97 Å (180°), all opposed.", "This is the lowest state found from ten collinear starts. The list's distances and energies, per Os, are from rougher runs with fewer k-points, on the structure relaxed from parallel spins. With the two compared states relaxed and with the full k-points, this state lies 192 meV per Os below the state without moments. The list leaves out further states, from −44 up.", "The ground state's Fermi level lies about 0.2 eV below a gap of about 0.6 eV, with 2 holes between them for every 30 atoms.", "Spin–orbit coupling takes the ground state's density of states at the Fermi level from 0.25 to 0.30 per eV per atom."]}}